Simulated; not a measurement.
{"formula": "ScHfCo2", "space_group": "P4/mmm", "property": "magnetic moments under pressure", "method": {"name": "r²SCAN, from cells of slightly less and more volume with the shape and atoms relaxed, at 0 K", "program": "dft", "known_error": "In our tests of r²SCAN on three strongly magnetic metals, the net moment's fall with pressure was within 12% of the measured one in two of them, but three times too small in YFe₂, and in 29 crystals whose d ln m/d ln V was 1 or more, another meta-GGA found no magnetic order in half, and typically differed by a factor of two in the rest."}, "notes": ["The values leave out spin–orbit coupling.", "The remaining notes are on the crystal's structure and ground state.", "r²SCAN can give a metal moments that are too large, or that the real one lacks, and can choose the wrong order."], "caution": "The crystal's structure or ground state is in some doubt; see the notes after the results.", "structure": {"cell": {"a": 3.153, "c": 6.323}, "sites": [["Sc", "1a", 0, 0, 0], ["Hf", "1b", 0, 0, 0.5], ["Co", "2h", 0.5, 0.5, 0.259]], "relaxed_in": "r²SCAN", "starting_structure": "a calculated one from the Open Quantum Materials Database"}, "values": {"log_moment_slope_with_log_volume": 1.68, "hydrostatic_bulk_modulus_GPa": 127}, "ground_state": {"method": "r²SCAN", "program": "dft", "energy_above_hull_meV_per_atom": 0, "magnetic_order": "ferromagnetic"}, "notes_on_the_results": {"notes": ["With 2% less and more volume (steps of 0.02 in ln V), and the shape and atoms relaxed, in the same magnetic order, the pressure changes by +2.65 and −2.44 GPa, which is a bulk modulus of 127 GPa. Each 1% of volume changes a by 0.33% and c by 0.34%.", "The integral of the spin density's size, which is 0.97 μB per atom, changes by −3.34% when squeezed and by +3.36% when stretched, so d ln m/d ln V is 1.68. The net moment changes by +0.004 and −0.005 μB per formula unit.", "The remaining notes are on the crystal's structure and ground state.", "Learned potentials relaxed some other structures of this formula and put them higher, and DFT didn't calculate them, so one may still be lower."]}, "run_times": {"this_property": ["r²SCAN relaxation in a fixed cell, 5 runs (4 atoms, 3,388 k-points, spin-polarised): from 13 s (1 step) to 24 s (3 steps) on 16 vCPUs (AMD EPYC), summing to 96 s."]}}